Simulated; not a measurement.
{"formula": "SrGaGeH", "space_group": "P3m1", "property": "surface energy and band edges", "of": {"face": "(0 0 0 1)", "terminations": ["Ga, with Ge at 0.59 Å beneath it as cut", "H, with Sr at 0.49 Å beneath it as cut"]}, "method": {"name": "r²SCAN on a slab", "program": "dft"}, "notes": ["The cut breaks 6.5 Ga–H (1.73 Å) bonds per nm², besides 19.5 Sr–Ga (3.29 Å) contacts, for the two new faces together.", "The slab's two sides differ, so its energy and stress are their means, and any pair of numbers is in the order of the terminations.", "The slab is bare and stoichiometric. A learned potential (PET-OMat) chose its cut."], "caution": "Some of these results are doubtful; see the notes after them.", "structure": {"cell": {"a": 4.212, "c": 4.993}, "sites": [["Sr", "1a", 0, 0, 0], ["Ga", "1b", "1/3", "2/3", 0.4447], ["Ge", "1c", "2/3", "1/3", 0.562], ["H", "1b", "1/3", "2/3", 0.0981]], "relaxed_in": "r²SCAN", "starting_structure": "a calculated one from the Materials Project", "slab": {"atoms": 20, "thickness_A": 25.0, "surface_cell": {"a": 4.21, "b": 4.21, "gamma": 120.0}}}, "values": {"mean_surface_energy_J_per_m2": null, "ionisation_energy_eV": null, "electron_affinity_eV": null}, "ground_state": {"method": "r²SCAN", "program": "dft", "energy_above_hull_meV_per_atom": 0, "magnetic_order": "none"}, "notes_on_the_results": {"notes": ["As cut, the slab has an electric field inside, from a polar cut or from charge that passes between its sides, and it wasn't relaxed. Another termination of this face needn't have one. Such a field tilts a slab's levels, and makes its energy depend on its thickness. So its figures are unreliable, and none is given as a value.", "The remaining notes are on the crystal's structure and ground state.", "At its size, the gap in r²SCAN is typically 20 to 40% too narrow, by our tests, and can be under half the real one."], "on_the_method": {"known_error": "None applies, since it gives no value."}}, "run_times": {"this_property": ["The learned potential PET-OMat, first guess at the structure, which DFT may not use (4 atoms): 10 s on 4 vCPUs (Intel Xeon).", "The learned potential PET-OMat, screening and relaxations of candidate slabs, 4 runs (at most 128 atoms): from 32 s (1 face) to 1.9 min (14 faces) on 16 vCPUs, summing to 4.0 min.", "r²SCAN single point, 8 runs: from 5 s (4 atoms, 7×7×7 k-mesh) to 13 min (28 atoms, 169 k-points, cell with vacuum) on 4 vCPUs, summing to 19 min.", "r²SCAN single point (20 atoms, 169 k-points, cell with vacuum): 4 s on one H100 GPU.", "r²SCAN single point, 7 runs: from 16 s (24 atoms, 42 k-points, cell with vacuum) to 2.7 min (56 atoms, 65 k-points, cell with vacuum) on 16 vCPUs (AMD EPYC), summing to 7.0 min.", "r²SCAN single point, 6 runs: from 16 s (16 atoms, 16 k-points, cell with vacuum) to 80 s (4 atoms, 2,574 k-points) on 4 vCPUs (AMD EPYC), summing to 3.4 min.", "r²SCAN relaxation in a fixed cell, 3 runs (cell with vacuum): from 18 s (16 atoms, 30 k-points, 5 steps) to 73 s (28 atoms, 81 k-points, 6 steps) on 16 vCPUs, summing to 2.1 min.", "r²SCAN single point with band energies (24 atoms, 42 k-points, bands at 33 k-points, cell with vacuum): 43 s on 16 vCPUs (AMD EPYC).", "r²SCAN single point with band energies (4 atoms, 243 k-points, bands at 1 k-point): 7 s on 4 vCPUs (AMD EPYC).", "HSE06 single point with band energies (4 atoms, 243 k-points, bands at 3 k-points): 9 s on 16 vCPUs (AMD EPYC).", "HSE06 single point, 2 runs (cell with vacuum): 38 s (16 atoms, 16 k-points) and 45 s (20 atoms, 25 k-points) on 16 vCPUs (AMD EPYC).", "r²SCAN relaxation in a fixed cell (20 atoms, 36 k-points, cell with vacuum, 5 steps): 50 s on 4 vCPUs (AMD EPYC 9R45).", "r²SCAN relaxation in a fixed cell (20 atoms, 81 k-points, cell with vacuum, 5 steps): 5 s on one H100 GPU.", "r²SCAN single point with band energies (4 atoms, 288 k-points, bands at 1 k-point): 5 s on 4 vCPUs (Intel Xeon 6975P-C).", "Together these used 5.6 vCPU-hours and 8 s of an H100.", "These runs were for 4 cuts of its faces together."]}}